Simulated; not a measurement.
{"formula": "BaMgSbF7", "space_group": "P2_1/c", "property": "relaxed structure and formation energy", "method": {"name": "r²SCAN", "program": "dft", "known_error": "On oxides and halides in our tests, it missed measured formation enthalpies by 0.07 eV per atom and volumes by 1% on average. Its competing phases and elements may have used any of our builds. Put on one zero, their energies agreed within 0.13 meV per atom in nine of ten, but about one magnetic run in fifty ended in another state."}, "notes": ["DFT took every step of the relaxation. No distortion of lower symmetry was looked for, except any that an order of spins or orbitals brings, so the crystal may be unstable against one.", "The values with spin–orbit coupling rest on a further run, with no atom moved. All the others leave it out.", "The hull is built from a list of measured and predicted phases of these elements, in the same method. Most of those were relaxed by a learned potential and then loosely by DFT, which in a few left the potential's cell as it was.", "A label such as F1 counts that element's sites, in the structure's order.", "The formation energy is relative to bcc Ba, hcp Mg, rhombohedral Sb and F₂ molecules.", "Our list of phases has no other structure of this formula, so none was compared.", "The relaxed crystal is itself among the listed phases, one from the Materials Project.", "The gap of a halide in r²SCAN is typically 25 to 35% too narrow, by our tests."], "values": {"formation_energy_eV_per_atom": -3.373, "energy_above_hull_meV_per_atom": 70, "cohesive_energy_eV_per_atom": 4.62, "band_gap_eV": 5.25, "gap_is_direct": false, "least_direct_gap_eV": 5.3, "density_g_per_cm3": 4.55, "volume_Å3_per_atom": 15.19, "magnetic_order": "none", "formation_energy_with_spin_orbit_eV_per_atom": -3.368, "band_gap_with_spin_orbit_eV": 5.19, "least_direct_gap_with_spin_orbit_eV": 5.23, "dimensions_of_bonding": 3, "is_polar": false, "nearest_neighbours_Å": {"Mg–F": 1.92, "Sb–F": 2.06, "Ba–F": 2.59}, "neighbours": {"Ba": "8 F at 2.59 to 2.89 Å [1 more F at 3.17 Å]", "Mg": "6 F at 1.92 to 2.10 Å", "Sb": "6 F (5 at 2.06 to 2.24 and 1 at 2.74 Å) [1 more F at 3.05 Å]", "F1, F5 and F7": "1 Mg at 2.00 to 2.10 Å, 1 Sb at 2.06 to 2.24 Å and 1 Ba at 2.72 to 2.89 Å", "F2": "1 Mg at 1.92 Å, 1 Ba at 2.62 Å and 1 Sb at 2.74 Å", "F3": "1 Mg at 1.93 Å and 2 Ba at 2.59 and 2.64 Å", "F4": "1 Mg at 2.02 Å and 1 Sb at 2.11 Å", "F6": "1 Sb at 2.07 Å and 2 Ba at 2.79 and 2.81 Å"}, "shortest_distances_of_other_pairs_Å": {"Mg–Sb": 3.33, "Ba–Mg": 3.83, "Ba–Sb": 3.92}, "lowest_mixture_of_other_formulas": [{"formula": "BaSbF5", "space_group": "Pbcm", "share_of_atoms": 0.7, "formation_energy_eV_per_atom": -3.275, "structure_is_from": "the Materials Project"}, {"formula": "MgF2", "space_group": "P4_2/mnm", "share_of_atoms": 0.3, "formation_energy_eV_per_atom": -3.835, "structure_is_from": "the Materials Project"}], "energy_above_that_mixture_meV_per_atom": 70}, "structure": {"cell": {"a": 5.91, "b": 10.563, "c": 9.775, "beta": 95.37}, "sites": [["Ba", "4e", 0.2355, 0.15, 0.0456], ["Mg", "4e", 0.2103, 0.6465, 0.7977], ["Sb", "4e", 0.3075, 0.5784, 0.1475], ["F", "4e", 0.0544, 0.6883, 0.2364], ["F", "4e", 0.0441, 0.1329, 0.594], ["F", "4e", 0.106, 0.5768, 0.621], ["F", "4e", 0.3464, 0.0257, 0.3396], ["F", "4e", 0.3983, 0.6964, 0.97], ["F", "4e", 0.3731, 0.522, 0.3505], ["F", "4e", 0.4651, 0.7404, 0.2243]], "relaxed_in": "r²SCAN", "before_relaxation": {"source": "a calculated one from the Alexandria database", "space_group": "P2_1/c", "cell": {"a": 5.831, "b": 10.761, "c": 9.987, "beta": 95.61}, "sites": [["Ba", "4e", 0.2391, 0.1531, 0.0376], ["Mg", "4e", 0.2047, 0.6463, 0.7981], ["Sb", "4e", 0.296, 0.5803, 0.1475], ["F", "4e", 0.0354, 0.6937, 0.2364], ["F", "4e", 0.0751, 0.1214, 0.6069], ["F", "4e", 0.1112, 0.5693, 0.6248], ["F", "4e", 0.3594, 0.0166, 0.3587], ["F", "4e", 0.3623, 0.7106, 0.9728], ["F", "4e", 0.3758, 0.5194, 0.3459], ["F", "4e", 0.47, 0.7391, 0.2291]]}}, "notes_on_the_results": {"notes": ["Through its 8 F, Ba shares edges with 2 Ba, 2 Mg and 1 Sb, and corners with 2 Mg and 4 Sb. Through its 6 F, Mg shares edges with 2 Ba and 1 Sb, and corners with 2 Ba and 3 Sb. Through its 6 F, Sb shares edges with 1 Ba and 1 Mg, and corners with 4 Ba and 3 Mg.", "No moments survive from a start with parallel spins.", "The band gap is indirect, from the zone-boundary point k = (0.5, 0, 0) to Γ. The least direct gap lies at a point near k = (0, 0.12, 0). Here k is in the reciprocal axes of the conventional cell."]}, "run_times": {"relaxation_and_ground_state": ["The learned potential PET-MAD, first guess at the structure, which DFT may not use (40 atoms): 16 s on 4 vCPUs (AMD EPYC).", "r²SCAN single point, 4 runs (40 atoms): from 14 s (16 k-points, spin-polarised) to 35 s (72 k-points) on 16 vCPUs, summing to 87 s.", "r²SCAN single point (40 atoms, 12 k-points): 18 s on 4 vCPUs (AMD EPYC).", "r²SCAN relaxation, 3 runs (40 atoms): from 16 s (12 k-points, 7 steps) to 28 s (20 k-points, 10 steps) on 16 vCPUs, summing to 64 s.", "r²SCAN single point with band energies, 3 runs (40 atoms, 20 k-points): from 11 s (bands at 8 k-points) to 25 s (bands at 64 k-points) on 16 vCPUs (AMD EPYC), summing to 51 s.", "r²SCAN+SOC single point with band energies (40 atoms, 12 k-points, bands at 15 k-points): 38 s on 16 vCPUs (AMD EPYC).", "Together these used 66 vCPU-minutes."]}}